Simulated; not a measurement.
{"property": "how strain changes a hop's barrier", "host": "α-quartz", "formula": "SiO2", "defect": "an interstitial Al", "symbol": "Al_i", "method": "Plane-wave PAW DFT, in a supercell of 144 sites with one k-point away from Γ, Gaussian smearing of 0.01 eV and no symmetry, at 0 K and without vibrations, dispersion or spin–orbit coupling. The starts are the lowest form and the highest saddle of the lowest path for long-range travel that a search with elastic bands had found in r²SCAN, without strain and with an older build. r²SCAN relaxed the atoms to 0.005 eV/Å without strain, and to 0.01 at each strain of the series. The saddle, to twice those forces, came from a minimum-mode search that tested its curvature and order once but not its ends, and was mostly followed by relaxations across that mode and our own Newton steps along it. HSE06 and PBEsol each moved the atoms again, without strain. Each method has its own lattice and elastic constants, and its cutoff's middle is 570 eV in r²SCAN, 510 eV in HSE06 and 510 eV in PBEsol. Each relaxed cell was searched for lower electronic states. A strained one starts from the unstrained structure and magnetic order, so another form may come lower under strain. Dipoles come from the stress less the perfect supercell's, averaged over the defect's own symmetry. Charged formation energies have Kumagai and Oba's correction, with r²SCAN's static permittivity and its slope in the strain. Their dipoles take the band edge's own slope, in place of the program's estimated offset. A barrier is a plain difference of energies.", "known_error": "This kind missed its check against measurements. The main methods missed five measured migration volumes, all small, by 93% of their mean size on average. Only one was in a host with a gap, germanium, where r²SCAN has the right sign but over twice the size. No saddle's anisotropy was checked. A migration volume can depend on the supercell's size, mostly in oxides and Ge. In r²SCAN a larger supercell changed 13 of 77 migration volumes by over 10% and 0.5 Å³, with a median of 19% among those. Ten of them were among the 32 in oxides, and two among the five in Ge.", "definitions": "Strain and stress are positive in tension. The conventional cell's a lies along x and its b in the plane of x and y, and tensors are listed as xx, yy, zz, yz, xz and xy. The elastic dipole is minus the formation energy's slope in the strain, with the atoms' chemical potentials fixed. The relaxation volume is that energy's slope in the pressure, where 1 Å³ is 6.24 meV/GPa. It's the crystal's change of volume at a fixed number of sites. An atom's listed neighbours are only its nearest, and may leave out bonds that are over about a tenth longer. A charged defect's values depend on where its electrons go, and have the Fermi level tied to the valence band's top unless they name the conduction band. Where a strain splits either edge, dipoles and slopes take its mean. The barrier is the saddle's energy over the lowest form's, which needn't lie beside it, and leaves out the defect's formation. The migration dipole is the saddle's less the mean over the lowest form's orientations, and a positive migration volume means that pressure raises the barrier. Under biaxial strain the crystal is a film on the named plane with a free face, and under uniaxial stress a bar along the named direction with free sides, both by linear elasticity. Slopes are for the printed orientation under each equivalent plane or direction. The series takes at each sign the one that lowers the energy most, as if the defect could turn, and does so for the form and the saddle separately, so it gives the easiest copy of this hop, which needn't be enough for long-range travel. The barrier's slopes hold only while a strain splits the lowest form's orientations by less than kT.", "notes": ["In this host relaxation volumes, and the slopes that follow from them, can depend on the supercell's size. In r²SCAN a larger supercell changed 5 of 14 tested states' relaxation volumes in this host by 12 to 26%.", "Another form lay within 0.15 eV of the lowest, and could fall below it under strain.", "This charge needn't be the stable one at a given Fermi level.", "Without strain, one such path runs only along one line, or any equivalent one, and the search found none as low that spreads further."], "host_crystal": {"space_group": "P3_221", "a_b_c_Å": {"r²SCAN": [4.919, 4.919, 5.416], "HSE06": [4.982, 4.982, 5.467], "PBEsol": [4.949, 4.949, 5.441]}, "volume_per_atom_Å3": {"r²SCAN": 12.61, "HSE06": 13.06, "PBEsol": 12.82}, "bulk_modulus_GPa": {"r²SCAN": 38, "HSE06": 32, "PBEsol": 31}, "elastic_constants_in_r²SCAN_GPa": {"C11": 86, "C12": 9, "C13": 12, "C14": 18, "C24": -18, "C33": 106, "C44": 59, "C56": 18, "C66": 39}, "band_gap_eV": {"r²SCAN": 6.61, "HSE06": 7.7, "PBEsol": 5.73}, "gap_under_pressure_meV_per_GPa": {"r²SCAN": 93.1, "HSE06": 105.0, "PBEsol": 78.1}}, "lowest_form": {"charge": 3, "net_spin_μB": 0, "structure_in_r²SCAN": {"point_group_within_0.1_Å": "2", "in_words": "One Al lies between the sites, with 4 O at 1.79 to 1.80 Å. The host's other largest moves are O by 0.31 Å and O by 0.31 Å.", "nearest_atoms_Å": ["Al 0.00 0.00 0.00", "O 0.19 -1.66 0.65", "O -1.53 -0.66 -0.66", "O 0.11 1.52 0.97", "O 1.26 0.85 -0.98"]}, "Bader_charges_and_volumes_in_r²SCAN": "Al +2.59 e and 3.8 Å³; the perfect host's O -1.68 e and 17.6 Å³; the perfect host's Si +3.37 e and 2.7 Å³", "elastic_dipole_eV": {"r²SCAN": [-1.4, -1.0, -0.9, -0.6, 1.0, 0.4], "HSE06": [-1.9, -0.6, -1.9, -0.6, 1.1, 0.9], "PBEsol": [-1.9, -1.4, -1.5, -0.6, 1.1, 0.5]}, "relaxation_volume_Å3": {"r²SCAN": -4.7, "HSE06": -7.1, "PBEsol": -8.2}, "relaxation_volume_with_the_Fermi_level_at_the_conduction_band_Å3": {"r²SCAN": 40.0, "HSE06": 43.4, "PBEsol": 29.3}}, "saddle": {"charge": 3, "net_spin_μB": 0, "structure_in_r²SCAN": {"point_group_within_0.1_Å": "1", "in_words": "One Al lies between the sites, with 5 O at 1.83 to 2.11 Å. The host's other largest moves are O by 0.68 Å, O by 0.55 Å, O by 0.38 Å and O by 0.35 Å.", "nearest_atoms_Å": ["Al 0.00 0.00 0.00", "O -1.71 0.65 -0.07", "O 1.41 -1.12 0.38", "O 0.17 1.47 -1.25", "O -0.06 -1.42 -1.42", "O 1.16 0.94 1.49", "O -1.40 -0.73 1.83", "O 2.51 -2.49 -1.65", "O -0.84 -3.02 -3.54"]}, "Bader_charges_and_volumes_in_r²SCAN": "Al +2.60 e and 3.7 Å³", "elastic_dipole_eV": {"r²SCAN": [-0.6, -0.9, -5.5, -1.2, -0.5, -1.8], "HSE06": [-1.4, -1.7, -7.4, -0.9, -0.6, -2.1], "PBEsol": [-1.3, -1.2, -5.5, -1.7, -1.1, -1.7]}, "relaxation_volume_Å3": {"r²SCAN": -8.7, "HSE06": -16.2, "PBEsol": -12.7}, "relaxation_volume_with_the_Fermi_level_at_the_conduction_band_Å3": {"r²SCAN": 36.0, "HSE06": 34.3, "PBEsol": 24.8}}, "hop": {"largest_moves_between_its_ends": "Al by (0.0, 0.1, 0.9) Å", "barrier_eV": {"r²SCAN": 0.19, "HSE06": 0.23, "PBEsol": 0.09}, "migration_dipole_eV": {"r²SCAN": [0.6, 0.3, -4.6, -1.2, -0.5, -1.8], "HSE06": [-0.2, -0.5, -5.4, -0.9, -0.6, -2.1], "PBEsol": [0.3, 0.4, -4.0, -1.7, -1.1, -1.7]}, "migration_volume_Å3": {"r²SCAN": -3.9, "HSE06": -9.0, "PBEsol": -4.5}, "slopes_of_the_barrier": {"meV_per_%_of_biaxial_strain": {"(0 0 1)": {"r²SCAN": -20, "HSE06": -1, "PBEsol": -13}}, "meV_per_%_of_strain_under_uniaxial_stress": {"[1 0 0]": {"r²SCAN": -14, "HSE06": -5, "PBEsol": -11}, "[1 1 0]": {"r²SCAN": 11, "HSE06": 18, "PBEsol": 11}, "[0 1 0]": {"r²SCAN": -21, "HSE06": -15, "PBEsol": -16}}}, "classical_rates_with_an_assumed_prefactor_of_1e13_per_s": {"at_400_°C": "A method's barrier is under 3 kT, so such a rate doesn't apply."}}, "agreement_of_the_methods": "Each of the defect's volumes and slopes has 3 methods. Of the 9 that aren't close to zero, they agree on every sign, and their range is a median 42% of the largest size.", "series_in_r²SCAN": {"hydrostatic_pressure": {"volume_change_%": [-1.5, 0.0, 1.5], "pressure_GPa": [0.59, 0.0, -0.55], "lowest_form": {"mean_distance_from_Al_to_its_4_nearest_O_Å": [1.798, 1.798, 1.798]}, "saddle": {"mean_distance_from_Al_to_its_4_nearest_O_Å": [1.907, 1.904, 1.902]}, "barrier_eV": [0.178, 0.192, 0.206]}, "biaxial_strain_on_(0 0 1)": {"strain_%": [-2.0, -1.0, 0.0, 1.0, 2.0], "stress_GPa": [-2.01, -0.96, 0.0, 0.89, 1.7], "volume_change_per_unit_strain": 1.77, "lowest_form": {"mean_distance_from_Al_to_its_4_nearest_O_Å": [1.796, 1.797, 1.798, 1.799, 1.799]}, "saddle": {"mean_distance_from_Al_to_its_4_nearest_O_Å": [1.908, 1.905, 1.904, 1.903, 1.904]}, "barrier_eV": [0.234, 0.212, 0.192, 0.173, 0.158]}, "uniaxial_stress_along_[1 0 0]_unless_another_is_named": {"strain_%": [-1.0, 0.0, 1.0], "stress_GPa": [-0.77, 0.0, 0.77], "volume_change_per_unit_strain": 0.74, "lowest_form": {"direction": ["[1 0 0]", null, "[1 1 0]"], "mean_distance_from_Al_to_its_4_nearest_O_Å": [1.798, 1.798, 1.799]}, "saddle": {"direction": ["[1 1 0]", null, "[0 1 0]"], "mean_distance_from_Al_to_its_4_nearest_O_Å": [1.904, 1.904, 1.9]}, "barrier_eV": [0.181, 0.192, 0.173]}}, "run_times": ["r²SCAN relaxation and search for lower states of the perfect supercell, in the DFT code (144 atoms): 97 s on 8 vCPUs (AMD EPYC).", "r²SCAN relaxation and search for lower states, in the DFT code (145 atoms): 82 s on 8 vCPUs (AMD EPYC).", "r²SCAN relaxations and searches for lower states under strain of the perfect supercell, in the DFT code, 5 runs (144 atoms): 147 to 279 s each on 8 vCPUs (AMD EPYC).", "r²SCAN relaxations and searches for lower states under strain, in the DFT code (145 atoms): 572 s on 8 vCPUs (AMD EPYC).", "r²SCAN saddle search and search for lower states, in the DFT code (145 atoms): 444 s on 8 vCPUs (AMD EPYC).", "r²SCAN saddle searches and searches for lower states under strain, in the DFT code (145 atoms): 644 s on 8 vCPUs (AMD EPYC).", "HSE06 relaxation and search for lower states of the perfect supercell, in the DFT code (144 atoms): 24 s on one H200.", "HSE06 relaxation and search for lower states, in the DFT code (145 atoms): 33 s on one H200.", "HSE06 saddle search and search for lower states, in the DFT code (145 atoms): 30 s on one H200.", "PBEsol relaxation and search for lower states of the perfect supercell, in the DFT code (144 atoms): 44 s on 8 vCPUs (AMD EPYC).", "PBEsol relaxation and search for lower states, in the DFT code (145 atoms): 68 s on 8 vCPUs (AMD EPYC).", "PBEsol saddle search and search for lower states, in the DFT code (145 atoms): 65 s on 8 vCPUs (AMD EPYC)."]}